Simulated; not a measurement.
{"formula": "La2Ru", "space_group": "Pnma", "property": "electric field gradients and quadrupole couplings", "method": {"name": "r²SCAN", "program": "dft", "known_error": "In our tests on 74 crystals, 83 quadrupole couplings of various elements lay typically 10% from the measured ones, and within 25% four times in five, though small ones can be far off."}, "notes": ["The gradients are for atoms at rest. Vzz is the tensor's principal value of largest size. A coupling is the size of eQVzz/h, for the isotope's tabulated quadrupole moment Q (Stone, IAEA, INDC(NDS)-0833, 2021). A site's number counts its element's sites in the structure's order."], "caution": "Some of these results are doubtful; see the notes after them.", "structure": {"cell": {"a": 13.467, "b": 4.231, "c": 6.746}, "sites": [["La", "4c", 0.0142, 0.25, 0.2373], ["La", "4c", 0.2415, 0.25, 0.9066], ["Ru", "4c", 0.3647, 0.25, 0.593]], "relaxed_in": "r²SCAN", "starting_structure": "a calculated one from the Alexandria database"}, "values": {"sites": {"La1": {"Vzz_1e21_V_per_m2": 4.76, "asymmetry": 0.91, "Vzz_axis": "at 54° to its shortest bond (to Ru)", "isotope": "139La", "quadrupole_coupling_size_MHz": 23.7, "highest_NQR_line_MHz": 4.63}, "La2": {"Vzz_1e21_V_per_m2": 9.69, "asymmetry": 0.17, "Vzz_axis": "towards a neighbouring Ru", "isotope": "139La", "quadrupole_coupling_size_MHz": 48.3, "highest_NQR_line_MHz": 10.3}, "Ru": {"Vzz_1e21_V_per_m2": -2.52, "asymmetry": 0.07, "isotope": "101Ru", "quadrupole_coupling_size_MHz": 28.1, "highest_NQR_line_MHz": 8.41}}}, "ground_state": {"method": "r²SCAN", "program": "dft", "energy_above_hull_meV_per_atom": 37, "magnetic_order": "none"}, "notes_on_the_results": {"notes": ["At Ru, a coarser mesh of k-points may change the gradient by up to a quarter, or by 0.04 × 10²¹ V/m² where it is small.", "Where the asymmetry is near 1, Vzz's sign and axis say little.", "The remaining notes are on the crystal's structure and ground state.", "The crystal's relaxation moved far from the starting structure.", "The crystal lies 37 meV per atom above another structure of this formula, one from OQMD in space group Pnma too but with its atoms arranged differently."]}, "run_times": {"this_property": ["r²SCAN single point with electric field gradients, 2 runs (12 atoms): 20 s (240 k-points) and 32 s (504 k-points) on 16 vCPUs (Intel Xeon)."]}}